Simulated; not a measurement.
{"formula": "Ba2In2O5", "space_group": "Ima2", "property": "core-level shift in X-ray photoemission", "of": {"line": "O 1s", "reference": "IrO₂, in space group 136"}, "method": {"name": "r²SCAN without spin–orbit coupling, with a core electron taken out of one atom in a supercell of 72 atoms, and the valence electrons relaxed (ΔSCF). Our own script subtracts the reference crystal's result", "program": "VASP 6.6.1, with our DFT code and pydefect 0.10.1 for a charged supercell's images", "known_error": "In our tests on 16 lines of oxides with a gap, 11 shifts were 0.4 to 1.5 eV above the measured ones, by 1.1 on average, and the others, which were Ti's and those of the narrow-gap Bi₂O₂Se, were up to 0.8 below them."}, "notes": ["The hole leaves the supercell charged. The screening part includes a correction of +0.39 eV for its periodic images, with the electrons' permittivity of 4.0 to 4.4 that our DFT code gives in r²SCAN.", "Counted from the valence band's top, as the known error's measurements of such crystals are too, a shift tells as much of that top as of the atom's charge. Counted from the Fermi level, as most spectra are, the line would lie higher by up to that top's real distance from the conduction band. The top is r²SCAN's, whose error differs between kinds of state, so a small shift between two crystals with unlike tops may be the functional's.", "The sites of O are numbered as the structure lists them, and a value without a site is the mean over its atoms.", "A positive shift is a higher binding energy than the reference's. The initial-state part is from the level's depth in the ground state, and the screening part is positive where the hole is screened less well than in the reference. Satellites, vibrations and surfaces are left out.", "The level's depth is from the crystal's own cell, and the screening part from two runs of the supercell with the same settings, with the hole and without. There the hole's atom is a species of its own, and the others may have softer PAW files.", "The reference was calculated at its measured structure.", "The remaining notes are on the crystal's structure and ground state.", "The gap of an oxide of Zn, Cd, In or tetravalent Sn in r²SCAN is often half the real one."], "caution": "The crystal's structure or ground state is in some doubt; see the notes after the results.", "structure": {"cell": {"a": 16.709, "b": 6.135, "c": 5.983}, "sites": [["Ba", "8c", 0.1089, 0.0153, 0], ["In", "4a", 0, 0, 0.4952], ["In", "4b", 0.25, 0.5633, 0.0263], ["O", "4b", 0.25, 0.6332, 0.3687], ["O", "8c", 0.0081, 0.7459, 0.2488], ["O", "8c", 0.1371, 0.0537, 0.4742]], "relaxed_in": "r²SCAN", "starting_structure": "a calculated one from the Materials Project"}, "values": {"binding_energy_from_the_valence_band_top_eV": 528.12, "binding_energy_shift_eV": -1.88, "initial_state_part_eV": -3.15, "screening_part_eV": 1.27, "binding_energy_from_the_valence_band_top_by_site_eV": {"O1": 528.56, "O2": 527.85, "O3": 528.17}, "binding_energy_shift_by_site_eV": {"O1": -1.44, "O2": -2.15, "O3": -1.83}, "initial_state_part_by_site_eV": {"O1": -2.76, "O2": -3.47, "O3": -3.02}, "screening_part_by_site_eV": {"O1": 1.32, "O2": 1.32, "O3": 1.19}, "counted_from": "the valence band's top", "reference_counted_from": "the Fermi level"}, "ground_state": {"method": "r²SCAN", "program": "our DFT code", "energy_above_hull_meV_per_atom": 1, "magnetic_order": "none"}, "notes_on_the_results": {"notes": ["The remaining notes are on the crystal's structure and ground state.", "Learned potentials relaxed some other structures of this formula and put them higher, and DFT didn't calculate them, so one may still be lower."]}, "run_times": {"this_property": ["Our DFT code, r²SCAN DFPT permittivity and Born charges with their ground state (18 atoms, 64 k-points, 64-point k-mesh for the density and further k-points of its own for the field's response): 94 s on 16 vCPUs (AMD EPYC).", "pydefect, image-charge correction: 1 s on 4 vCPUs (AMD EPYC).", "Its runs, timed or not, include those on its reference."]}}